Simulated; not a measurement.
{"formula": "Pb(SCN)2", "space_group": "C2/c", "property": "effective masses", "method": {"name": "r²SCAN+rVV10 without spin–orbit coupling or phonons, as the bare bands' conductivity masses, averaged over each edge's carriers at 300 K", "program": "The DFT code and BoltzTraP2 26.3.1", "known_error": "Without spin–orbit coupling, masses in compounds of Tl, Pb, Bi, Po or At can be far off, and in our tests on two lead chalcogenides were about four times the measured ones or more."}, "notes": ["A carrier's mass is the harmonic mean over directions.", "The distance to the next band is the least at one k-point, among the states within 0.1 eV of the edge.", "Spin–orbit coupling on its heavy atoms can change the masses markedly.", "Coordinates of k are in the reciprocal axes of the conventional cell.", "The remaining notes are on the crystal's structure and ground state.", "The gap in r²SCAN+rVV10 is typically 20 to 30% too narrow, by our tests.", "With spin–orbit coupling a gap in r²SCAN+rVV10 is usually too narrow, so it needn't be nearer the real one than the gap without."], "values": {"electron_mass_mₑ": 0.96, "electron_masses_by_direction_mₑ": {"along b": 0.63, "along [10−1]": 0.84, "at 10° from [101]": 2.8}, "electron_density_of_states_mass_mₑ": 1.9, "effective_density_of_conduction_states_at_300_K_per_cm3": 6.4e+19, "conduction_bottom_at": "near k = (0, 0.59, 0)", "distance_to_the_next_conduction_band_eV": 0.41, "hole_mass_mₑ": 0.75, "hole_masses_by_direction_mₑ": {"normal to the bc plane": 0.38, "along b": 0.81, "along c": 6.3}, "hole_density_of_states_mass_mₑ": 1.8, "effective_density_of_valence_states_at_300_K_per_cm3": 6.1e+19, "valence_top_at": "near k = (1, 0.18, 0)", "distance_to_the_next_valence_band_eV": 0.02}, "structure": {"cell": {"a": 9.692, "b": 6.537, "c": 8.105, "beta": 91.86}, "sites": [["Pb", "4e", 0, 0.0987, 0.25], ["C", "8f", 0.1191, 0.3643, 0.8973], ["N", "8f", 0.0568, 0.2215, 0.9438], ["S", "8f", 0.2063, 0.4422, 0.3309]], "relaxed_in": "r²SCAN+rVV10", "starting_structure": "a measured one from the Crystallography Open Database"}, "ground_state": {"method": "r²SCAN+rVV10", "program": "dft", "energy_above_hull_meV_per_atom": 250, "magnetic_order": "none"}, "run_times": {"this_property": ["r²SCAN+rVV10 single point with band energies, 6 runs (14 atoms, 48 k-points): from 8 s (bands at 60 k-points) to 12 s (bands at 320 k-points) on 16 vCPUs (AMD EPYC), summing to 60 s.", "r²SCAN+rVV10 single point with band energies (14 atoms, 48 k-points, bands at 2 k-points): 10 s on 4 vCPUs (AMD EPYC).", "BoltzTraP2, band interpolation and Boltzmann transport (14 atoms, 6 bands, 731 irreducible k-points): 27 s on 4 vCPUs (Intel Xeon).", "Together these used 18 vCPU-minutes."]}}